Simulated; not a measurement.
{"formula": "Ti3Sn", "space_group": "Cmcm", "property": "orbital make-up of the electronic states", "method": {"name": "r²SCAN, with Löwdin's projections of the states", "program": "our DFT code", "known_error": "In our tests on 61 crystals, our DFT code and VASP agreed within 0.05 eV on a centre and 1 point on a share nine times in ten, but another choice of orbitals often changes a share by 10 to 60% of itself, and typically moves a centre by 0.1 eV, or by 0.3 for an early metal's d and 0.7 for a metal's p."}, "notes": ["Our DFT code projects the states on free atoms' orbitals, made orthogonal by Löwdin's method, and our own script averages over energy, so counts and shares are approximate.", "A shell's centre is the mean energy of the middle 80% of its filled states, over all its element's atoms, and its marks are the means around their 10% and 90% points. Its count includes its share of the bonds, so a formally empty shell has one too.", "Energies are from the Fermi level, and states are counted down to −17 eV. A shell may have gaps between its marks, so its centre is a mean and needn't be a level. Weight in a distant band can pull a mark far out, and the centre too.", "Densities of states are of both spins, and are converged to about 5%, except beside narrow peaks and in dips. Those at the Fermi level are averaged over about 0.1 eV, so beside a steep edge they take in its tail.", "The rest of the states lies in shells that aren't named, such as most elements' outer s, or in no orbital, as between the atoms. Most metals' empty p shells aren't projected on, so their neighbours' counts and shares take in part of that weight.", "These states are calculated without spin–orbit coupling, which would split Sn 5p.", "The remaining notes are on the crystal's structure and ground state.", "r²SCAN can give a metal moments that are too large, or that the real one lacks, and can choose the wrong order."], "caution": "The crystal's structure or ground state is in some doubt; see the notes after the results.", "structure": {"cell": {"a": 5.736, "b": 10.628, "c": 4.739}, "sites": [["Ti", "4c", 0, 0.1826, 0.25], ["Ti", "8g", 0.2365, 0.9283, 0.25], ["Sn", "4c", 0, 0.6667, 0.25]], "relaxed_in": "r²SCAN", "starting_structure": "a calculated one from the Materials Project"}, "values": {"filled_shells": {"Ti 3d": {"electrons_per_atom": 3.0, "centre_eV": -1.31, "lower_mark_eV": -3.3, "upper_mark_eV": -0.3}, "Sn 5s": {"electrons_per_atom": 1.4, "centre_eV": -8.3, "lower_mark_eV": -9.2, "upper_mark_eV": -5.7}, "Sn 5p": {"electrons_per_atom": 3.3, "centre_eV": -3.13, "lower_mark_eV": -4.8, "upper_mark_eV": -1.5}}, "states_at_the_fermi_level_per_eV_per_atom": 0.71, "mean_states_per_eV_per_atom_in_ranges_from_the_fermi_level": {"−1.5 to 0 eV": 1.03, "−0.3 to 0 eV": 0.68, "0 to 0.3 eV": 0.77, "0 to 1.5 eV": 1.02}, "shares_at_the_fermi_level_percent": {"Ti 3d": 90, "Sn 5p": 4, "the rest": 5}, "states_at_the_fermi_level_per_eV_per_atom_of_its_element": {"Ti 3d": 0.86, "Sn 5s": 0.006, "Sn 5p": 0.11}}, "ground_state": {"method": "r²SCAN", "program": "our DFT code", "energy_above_hull_meV_per_atom": 5, "magnetic_order": "antiferromagnetic"}, "notes_on_the_results": {"notes": ["Within 1.5 eV of the Fermi level the density of states, per eV and atom and averaged over about 0.1 eV, is highest (1.74) at −0.70 eV. It stays above half of that from −1.13 to −0.38 eV. Within 1.5 eV of the Fermi level it is lowest (0.40) at −1.45 eV.", "The remaining notes are on the crystal's structure and ground state.", "The crystal lies 5 meV per atom above another structure of this formula, one built by analogy in space group Pm-3n.", "In its magnetic order, a distortion strains the crystal by up to 0.9% and shifts atoms by up to 0.08 Å, which is averaged out in the structure that is given."]}, "run_times": {"this_property": ["Our DFT code, r²SCAN single point with density of states (16 atoms, 192 k-points, 1,078-point k-mesh for the density of states, spin-polarised): 2.1 min on 16 vCPUs (AMD EPYC)."]}}